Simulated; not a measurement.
{"formula": "Er2Co7B3", "space_group": "P6/mmm", "property": "magnetic moments under pressure", "method": {"name": "r²SCAN, from cells of slightly less and more volume with the shape and atoms relaxed, at 0 K", "program": "our DFT code", "known_error": "In our tests of r²SCAN on three strongly magnetic metals, the net moment's fall with pressure was within 12% of the measured one in two of them, but three times too small in YFe₂, and in 29 crystals whose d ln m/d ln V was 1 or more, another meta-GGA found no magnetic order in half, and typically differed by a factor of two in the rest; none of those tests used our PAW files with 4f in the core."}, "notes": ["The remaining notes are on the crystal's structure and ground state.", "Er is calculated as trivalent, with its 4f electrons held in the core, so their moment and levels are left out. Its PAW file is pslibrary's, regenerated with an added f projector that was set by agreement with VASP.", "r²SCAN puts the magnetic metals Cr, Fe and Co too low in energy beside many of their compounds, so one that has been made can seem unstable, most of all where that element is among its competing phases.", "r²SCAN can give a metal moments that are too large, or that the real one lacks, and can choose the wrong order."], "caution": "Some of these results are doubtful; see the notes after them.", "structure": {"cell": {"a": 4.994, "c": 12.578}, "sites": [["Er", "1a", 0, 0, 0], ["Er", "1b", 0, 0, 0.5], ["Er", "2e", 0, 0, 0.2637], ["Co", "2c", "1/3", "2/3", 0], ["Co", "6i", 0.5, 0, 0.1532], ["Co", "6i", 0.5, 0, 0.385], ["B", "2d", "1/3", "2/3", 0.5], ["B", "4h", "1/3", "2/3", 0.2705]], "relaxed_in": "r²SCAN", "starting_structure": "a calculated one from the Materials Project"}, "values": {"log_moment_slope_with_log_volume": 1.09, "hydrostatic_bulk_modulus_GPa": 197}, "ground_state": {"method": "r²SCAN", "program": "our DFT code", "energy_above_hull_meV_per_atom": 26, "magnetic_order_without_4f_moments": "ferromagnetic", "kind_of_order_is_decided_in_this_method": false}, "notes_on_the_results": {"notes": ["With 2% less and more volume (steps of 0.02 in ln V), and the shape and atoms relaxed, in the same magnetic order, the pressure changes by +4.10 and −3.76 GPa, which is a bulk modulus of 197 GPa. Each 1% of volume changes a by 0.34% and c by 0.32%.", "The integral of the spin density's size, which is 0.66 μB per atom, changes by −2.25% when squeezed and by +2.10% when stretched, so d ln m/d ln V is 1.09. The net moment changes by −0.086 and +0.075 μB per formula unit.", "Its elastic constants didn't settle whether the structure is mechanically stable, and these results are for it with its symmetry kept.", "The remaining notes are on the crystal's structure and ground state.", "The magnetic order is undecided, since the lowest states are too close to rank with confidence."]}, "run_times": {"this_property": ["Our DFT code, r²SCAN relaxation in a fixed cell, 5 runs (24 atoms, 400 k-points, spin-polarised): from 64 s (1 step) to 5.5 min (5 steps) on 16 vCPUs, summing to 16 min."]}}